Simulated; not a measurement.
{"formula": "Sr2In2Ge3", "space_group": "C2/m", "property": "Bader charges", "method": {"name": "r²SCAN, with Bader's analysis of the density", "program": "our DFT code", "known_error": "In our tests on over 100 crystals, our DFT code's and VASP's mean charges of an element differed by 0.01 e in the median, and by about 0.3 e at most, in perchlorates, where our DFT code's match a calculation with all the electrons."}, "notes": ["Sites are numbered by element in the order of the structure's list, and are given only where an element's atoms differ by 0.05 e or more.", "A Bader charge is not an oxidation state: in a salt it's usually smaller, and in an alloy it also counts how the atoms share the space.", "Our own script averages the atoms' charges, and gives any maximum of the density on a bond between two like atoms of a non-metal or metalloid to those atoms.", "Electrons between the atoms, as in an electride, count as an atom's unless the density has a maximum there."], "values": {"mean_charges_e": {"Sr": 1.39, "In": 0.22, "Ge": -1.07}, "charges_of_unlike_sites_e": {"In1": 0.28, "In2": 0.16, "Ge1": -1.05, "Ge2": -1.11, "Ge3": -1.06}, "mean_basin_volumes_Å3": {"Sr": 20.6, "In": 25.5, "Ge": 33.6}}, "structure": {"cell": {"a": 17.093, "b": 4.42, "c": 12.711, "beta": 126.44}, "sites": [["Sr", "4i", 0.1116, 0, 0.4533], ["Sr", "4i", 0.2318, 0, 0.8342], ["In", "4i", 0.0914, 0, 0.1512], ["In", "4i", 0.4591, 0, 0.1951], ["Ge", "4i", 0.1187, 0, 0.9608], ["Ge", "4i", 0.3412, 0, 0.6943], ["Ge", "4i", 0.4267, 0, 0.3878]], "relaxed_in": "r²SCAN", "starting_structure": "a calculated one from the Alexandria database"}, "ground_state": {"method": "r²SCAN", "program": "our DFT code", "energy_above_hull_meV_per_atom": 31, "magnetic_order": "none"}, "run_times": {"this_property": ["Our DFT code, r²SCAN single point with Bader charges (14 atoms, 240 k-points): 17 s on 16 vCPUs (AMD EPYC)."]}}